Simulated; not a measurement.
{"formula": "Sr4Zn3Al", "space_group": "Pmm2", "property": "relaxed structure and formation energy", "method": {"name": "r²SCAN", "program": "dft", "known_error": "On alloys and other crystals with few anions or none in our tests, it missed measured formation enthalpies by 0.05 eV per atom and volumes by 1.5% on average. Its competing phases and elements may have used one too. Put on one zero, their energies agreed within 0.13 meV per atom in nine of ten, but about one magnetic run in fifty ended in another state."}, "notes": ["A learned potential took the relaxation's first steps, and DFT finished it. No distortion of lower symmetry was looked for, except any that an order of spins or orbitals brings, so the crystal may be unstable against one.", "The hull is built from a list of measured and predicted phases of these elements, in the same method. Most of those were relaxed by a learned potential and then loosely by DFT, which in a few left the potential's cell as it was.", "The states at the Fermi level are averaged over about 0.1 eV.", "A label such as Sr1 counts that element's sites, in the structure's order.", "The formation energy is relative to fcc Sr (ferromagnetic in r²SCAN, unlike the real metal; the moments lower that metal by about 8 meV per Sr atom), hcp Zn and fcc Al.", "Our list of phases has no other structure of this formula, so none was compared."], "caution": "Some of these results are doubtful; see the notes after them.", "values": {"formation_energy_eV_per_atom": -0.196, "energy_above_hull_meV_per_atom": 19, "cohesive_energy_eV_per_atom": 2.09, "band_gap_eV": 0.0, "states_at_fermi_level_per_eV_per_atom": 0.75, "unenhanced_sommerfeld_coefficient_mJ_per_K2_per_mol_of_atoms": 1.77, "density_g_per_cm3": 3.74, "volume_Å3_per_atom": 31.87, "magnetic_order": "ferromagnetic", "kind_of_order_is_decided_in_this_method": false, "net_moment_μB_per_formula_unit": 0.73, "dimensions_of_bonding": 3, "is_polar": true, "nearest_neighbours_Å": {"Zn–Al": 2.54, "Zn–Zn": 2.54, "Sr–Zn": 3.28, "Sr–Al": 3.31}, "neighbours": {"Sr1": "3 Zn (2 at 3.29 and 1 at 3.44 Å), 4 Al at 3.56 Å and 6 Sr (2 at 3.98 and 4 at 4.14 Å)", "Sr2": "7 Zn (2 at 3.30, 1 at 3.38 and 4 at 3.56 Å) and 6 Sr (2 at 3.96 and 4 at 4.09 Å)", "Sr3": "2 Al at 3.31 Å, 5 Zn (1 at 3.37 and 4 at 3.56 Å) and 6 Sr (2 at 3.98 and 4 at 4.09 Å)", "Sr4": "6 Zn (2 at 3.28 and 4 at 3.55 Å), 1 Al at 3.45 Å and 6 Sr (2 at 3.96 and 4 at 4.14 Å)", "Zn1 and Zn3": "2 Zn at 2.54 Å (130° apart) and 7 Sr at 3.28 to 3.56 Å", "Zn2": "2 Al at 2.54 Å (130° apart) and 7 Sr (2 at 3.29, 1 at 3.38 and 4 at 3.56 Å)", "Al": "2 Zn at 2.54 Å (130° apart) and 7 Sr (2 at 3.31, 1 at 3.45 and 4 at 3.56 Å)"}, "lowest_mixture_of_other_formulas": [{"formula": "SrZn", "space_group": "Pnma", "share_of_atoms": 0.688, "formation_energy_eV_per_atom": -0.201, "structure_is_from": "the Materials Project"}, {"formula": "Sr8Al7", "space_group": "P2_13", "share_of_atoms": 0.234, "formation_energy_eV_per_atom": -0.244, "structure_is_from": "the Materials Project"}, {"formula": "Sr2Zn2Al", "space_group": "Immm", "share_of_atoms": 0.078, "formation_energy_eV_per_atom": -0.257, "structure_is_from": "Alexandria"}], "energy_above_that_mixture_meV_per_atom": 19}, "structure": {"cell": {"a": 4.597, "b": 4.982, "c": 11.131}, "sites": [["Sr", "1a", 0, 0, 0], ["Sr", "1b", 0, 0.5, 0.4968], ["Sr", "1c", 0.5, 0, 0.2919], ["Sr", "1d", 0.5, 0.5, 0.7867], ["Zn", "1a", 0, 0, 0.6906], ["Zn", "1b", 0, 0.5, 0.1927], ["Zn", "1c", 0.5, 0, 0.5946], ["Al", "1d", 0.5, 0.5, 0.0966]], "relaxed_in": "r²SCAN", "before_relaxation": {"source": "a calculated one from the Alexandria database", "space_group": "Pmm2", "cell": {"a": 4.594, "b": 4.897, "c": 11.499}, "sites": [["Sr", "1a", 0, 0, 0], ["Sr", "1b", 0, 0.5, 0.498], ["Sr", "1c", 0.5, 0, 0.2874], ["Sr", "1d", 0.5, 0.5, 0.7868], ["Zn", "1a", 0, 0, 0.6971], ["Zn", "1b", 0, 0.5, 0.1954], ["Zn", "1c", 0.5, 0, 0.5879], ["Al", "1d", 0.5, 0.5, 0.0901]]}}, "notes_on_the_results": {"notes": ["Its moments are too faint for the states to be ranked, so the kind of order isn't decided.", "The relaxed crystal is itself among the listed phases, one from Alexandria.", "DFT often gives a metal weak moments that the real one lacks, so this one's may not be real."]}, "run_times": {"relaxation_and_ground_state": ["The learned potential PET-MAD, first guess at the structure, which DFT may not use (8 atoms): 13 s on 4 vCPUs (AMD EPYC).", "r²SCAN single point, 10 runs (8 atoms): from 19 s (144 k-points, light settings) to 1.9 min (336 k-points, spin-polarised) on 4 vCPUs, summing to 8.0 min.", "r²SCAN relaxation (8 atoms, 168 k-points, spin-polarised, 6 steps): 65 s on 4 vCPUs (AMD EPYC).", "r²SCAN relaxation (8 atoms, 336 k-points, spin-polarised, 5 steps): 56 s on 16 vCPUs (AMD EPYC).", "r²SCAN single point with band energies (8 atoms, 336 k-points, bands at 186 k-points, spin-polarised): 88 s on 4 vCPUs (AMD EPYC 9R45).", "Together these used 58 vCPU-minutes."]}}